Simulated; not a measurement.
{"formula": "Mg5Rh4Au", "space_group": "P4/mmm", "property": "optical response and colour of a metal", "method": {"name": "r²SCAN", "program": "dft", "known_error": "In our tests on 21 metals, its reflectance near 633 nm missed the measured one by 4 percentage points in the median, but by 19 to 28 in copper, TiN and AuAl₂, and in an earlier test by 38 in VN."}, "notes": ["The spectrum is that of independent particles, without local fields or spin–orbit coupling. The free electrons' damping isn't calculated, but taken as 0.1 eV. The transitions between bands are smeared by 0.1 eV, and their lifetimes, which would smooth peaks and dips, are left out.", "A reflectance is a flat surface's at normal incidence, and the colour is that of its mirror reflection in daylight. They and ε are means over polarisations. The film is free-standing and has that mean ε, and the sunlight is AM1.5G. The sphere is far smaller than the wavelength, and a value for a range is a mean over photon energy.", "The lowest plasmon is taken as the first energy at which ε₁ rises through zero with an ε₂ under 2, or under 5 if that zero is sharp. The strongest peak of energy loss can lie far higher. Over 8 eV ε₁ often grazes zero, so the plasmon can be many eV wide, and another zero could have counted. Its energy hasn't been tested against measurement."], "values": {"unscreened_plasma_energy_of_free_electrons_eV": 5.64, "least_unscreened_plasma_energy_over_polarisations_eV": 5.36, "polarisation_of_plasmon_and_onset": "none, as they are those of the mean ε", "lowest_plasmon_eV": 15.08, "interband_onset_eV": null, "reflectance_percent": {"450 nm": 59, "550 nm": 61, "633 nm": 64, "650 nm": 64}, "permittivity_at_633_nm": {"ε1": -9.1, "ε2": 15}, "interband_ε2": {"0.5 eV": 67, "0.75 eV": 37, "1 eV": 26, "1.25 eV": 19, "1.5 eV": 19, "2 eV": 14, "3 eV": 7.7, "5 eV": 4.8}, "plasmonic_quality_−ε1/ε2_at_633_nm": 0.6, "colour_CIELAB": {"L*": 83, "a*": 0, "b*": 2, "C*": 2}, "sunlight_absorbed_by_an_opaque_piece_percent": 31, "daylight_through_a_10_nm_film_percent": 29, "width_of_hyperbolic_range_eV": 0.0, "absorption_of_a_small_sphere_in_water_um2_per_um3": {"400 to 700 nm": 23, "700 to 1350 nm": 5.0}, "mean_interband_ε2_from_800_to_2500_nm": 30}, "structure": {"cell": {"a": 3.143, "c": 15.406}, "sites": [["Mg", "1a", 0, 0, 0], ["Mg", "2g", 0, 0, 0.1961], ["Mg", "2g", 0, 0, 0.3891], ["Rh", "2h", 0.5, 0.5, 0.0984], ["Rh", "2h", 0.5, 0.5, 0.2963], ["Au", "1d", 0.5, 0.5, 0.5]], "relaxed_in": "r²SCAN", "starting_structure": "a calculated one from the Alexandria database"}, "ground_state": {"method": "r²SCAN", "program": "dft", "energy_above_hull_meV_per_atom": 15, "magnetic_order": "none"}, "notes_on_the_results": {"notes": ["The free electrons' plasma energy is 5.64 eV (5.8 across c and 5.4 along c). The mean ε₁ first rises through zero at 6.69 eV, but with an ε₂ of 2.4 that is too damped to count as a plasmon. With such a loss a zero counts only if its width is under a fifth of its energy, and this one's width is 2.53 eV. The lowest zero that is sharp, or has little loss, is the plasmon at 15.08 eV.", "The mean ε₂ of the transitions between bands is already over 1 at 0.3 eV, the lowest energy that is looked at, so no onset is given. A clear window, in which it stays under 1 just above the plasmon, is looked for only where the plasmon lies under 5 eV.", "At 633 nm, depending on the polarisation, it reflects 62% across c and 66% along c, a contrast of 4 points.", "The absorption of a small sphere of it in water has no strong, clear peak between 0.5 and 5 eV, but rises to 99 μm² per μm³ by 5 eV. The sphere's plasmon needs ε₁ near −3.5 and a small ε₂.", "From 3.94 eV to 4.12 eV, ε₁ is negative for one polarisation and positive for another. But to count as hyperbolic it has to be larger in size than ε₂ in both, and no such range is 0.05 eV wide. Within that stretch it comes nearest at 4.04 eV, where ε is −2.3 + 5.7i across c and 1.4 + 8.4i along c."]}, "run_times": {"this_property": ["r²SCAN single point with independent-particle optics (10 atoms, 392 k-points, 138 bands, k·p interpolation between the k-points): 89 s on 4 vCPUs (AMD EPYC)."]}}